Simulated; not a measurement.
{"formula": "Cu2CdSiSeS3", "space_group": "Cm", "property": "phonon spectrum", "method": {"name": "harmonic phonons by finite displacements in r²SCAN", "program": "The DFT code for the forces and phonopy 4.13 for the dynamical matrices, with our own scripts for the force constants, their interpolation and the sums", "known_error": "In our tests of r²SCAN on insulators without moments, the highest optical frequency at Γ, without any longitudinal shift, was typically 1.3% from the measured one (91 crystals) and the entropy at 298 K 1.2% (62), with nine in ten within about 6 and 4%, but one soft polar mode was 30% too low. Those tests had phonopy's usual interpolation, and not this one, which hasn't been tested against measurement. It's least sure for the softest sound waves, which it can make too stiff or too soft, and so for the displacements, above all in layers, chains or molecules."}, "notes": ["The force constants are from frozen waves at 6 distinct wavevectors, on a superlattice that is at least 11 Å across.", "The LO–TO splitting is from Born charges and ε∞ found by perturbation theory with r²SCAN.", "The optical frequencies at Γ are without the shift of the longitudinal modes.", "The sums over the modes are given whether or not the crystal survives to each temperature, and leave out anharmonicity and thermal expansion.", "An instability between the calculated wavevectors could be missed, as could a weak one to a uniform strain.", "The Debye temperature is that of a Debye spectrum with the same mean frequency, and can lie far from the usual one, which rests on the sound waves.", "Wavevectors q are in the reciprocal axes of the conventional cell. After ≡ comes the shortest equivalent one.", "The remaining notes are on the crystal's structure and ground state.", "r²SCAN puts Cu's and Ag's filled d levels too high, so such a compound's gap is typically 0.6 to 1.1 eV too narrow, and can close."], "structure": {"cell": {"a": 7.823, "b": 7.805, "c": 6.473, "beta": 126.49}, "sites": [["Cu", "4b", 0, 0.2357, 0], ["Cd", "2a", 0.4908, 0, 0.4784], ["Si", "2a", 0.9813, 0, 0.4806], ["Se", "2a", 0.3443, 0, 0.7537], ["S", "2a", 0.8945, 0, 0.7394], ["S", "4b", 0.3595, 0.2823, 0.2265]], "relaxed_in": "r²SCAN", "starting_structure": "a calculated one from the Open Quantum Materials Database"}, "values": {"has_imaginary_modes": false, "highest_frequency_cm-1": 519, "optical_frequencies_at_gamma_cm-1": [56, 57, 77, 83, 109, 112, 145, 167, 170, 205, 206, 263, 266, 273, 284, 294, 296, 338, 436, 469, 494], "highest_longitudinal_frequency_at_gamma_cm-1": 519, "frequencies_at_zone_boundary_cm-1": {"q = (1/2, 1/2, 1/2)": [48, 55, 68, 74, 76, 91, 98, 102, 124, 147, 172, 175, 200, 208, 241, 267, 278, 288, 291, 292, 336, 444, 482, 504], "q = (1/2, 1/2, 0)": [49, 56, 68, 73, 76, 94, 97, 105, 120, 154, 167, 175, 199, 200, 246, 268, 271, 284, 290, 300, 340, 450, 488, 493], "q = (1, 0, 1/2)": [50, 50, 57, 57, 67, 76, 93, 98, 132, 155, 171, 182, 205, 210, 243, 257, 273, 283, 293, 294, 344, 445, 486, 509], "q = (0, 0, 1/2)": [51, 53, 61, 65, 69, 69, 99, 108, 115, 152, 174, 185, 203, 212, 253, 261, 271, 280, 284, 296, 339, 446, 478, 517], "q = (1, 0, 0) ≡ (0, 1, 0)": [53, 53, 55, 58, 63, 76, 92, 97, 133, 151, 175, 187, 194, 198, 252, 263, 270, 282, 293, 306, 338, 454, 475, 510]}, "dispersion_cm-1": {"(ζ, 0, 0)": {"ζ = 0": [0, 0, 0, 57, 57, 77, 83, 109, 113, 148, 167, 173, 205, 207, 263, 269, 273, 286, 294, 296, 341, 457, 469, 495], "ζ = 1/4*": [30, 31, 57, 60, 66, 77, 88, 108, 109, 152, 170, 171, 204, 206, 259, 268, 272, 287, 293, 294, 341, 457, 473, 495], "ζ = 1/2*": [46, 48, 58, 67, 74, 87, 101, 101, 116, 156, 169, 173, 201, 205, 254, 268, 268, 285, 288, 296, 341, 457, 478, 498], "ζ = 3/4*": [51, 52, 57, 67, 68, 82, 94, 97, 129, 154, 175, 178, 198, 201, 252, 264, 270, 284, 289, 302, 339, 455, 477, 506], "ζ = 1": [53, 53, 55, 58, 63, 76, 92, 97, 133, 151, 175, 187, 194, 198, 252, 263, 270, 282, 293, 306, 338, 454, 475, 510]}, "(0, ζ, 0)": {"ζ = 0": [0, 0, 0, 56, 59, 78, 83, 109, 113, 145, 170, 176, 206, 207, 266, 267, 277, 284, 294, 296, 338, 436, 494, 498], "ζ = 1/4*": [23, 32, 52, 56, 61, 78, 87, 105, 113, 146, 172, 175, 202, 205, 258, 265, 277, 286, 294, 301, 338, 438, 492, 498], "ζ = 1/2*": [42, 53, 56, 63, 74, 89, 92, 96, 117, 150, 172, 179, 196, 200, 248, 262, 276, 286, 295, 306, 338, 443, 487, 500], "ζ = 3/4*": [51, 57, 58, 63, 66, 81, 92, 97, 128, 151, 174, 185, 195, 197, 248, 262, 273, 283, 296, 305, 338, 450, 480, 506], "ζ = 1": [53, 53, 55, 58, 63, 76, 92, 97, 133, 151, 175, 187, 194, 198, 252, 263, 270, 282, 293, 306, 338, 454, 475, 510]}, "(0, 0, ζ)": {"ζ = 0": [0, 0, 0, 56, 57, 77, 84, 109, 113, 149, 167, 172, 205, 206, 263, 266, 273, 284, 296, 297, 339, 439, 469, 515], "ζ = 1/8*": [22, 22, 35, 57, 58, 76, 84, 108, 112, 150, 169, 174, 206, 206, 261, 266, 273, 284, 295, 296, 339, 440, 471, 515], "ζ = 1/4*": [39, 39, 57, 59, 62, 73, 90, 106, 110, 151, 172, 178, 205, 208, 257, 264, 272, 283, 290, 296, 339, 443, 474, 515], "ζ = 3/8*": [49, 50, 60, 62, 68, 70, 99, 109, 109, 152, 173, 183, 203, 211, 254, 262, 271, 281, 285, 296, 339, 445, 477, 516], "ζ = 1/2": [51, 53, 61, 65, 69, 69, 99, 108, 115, 152, 174, 185, 203, 212, 253, 261, 271, 280, 284, 296, 339, 446, 478, 517]}}, "density_of_states": {"bin_width_cm-1": 40, "percent_of_modes": [1, 21, 13, 7, 10, 7, 13, 12, 4, 0, 0, 6, 7]}, "mean_frequency_cm-1": 210, "mean_frequency_by_element_cm-1": {"Cu": 112, "Cd": 96, "Si": 371, "Se": 163, "S": 275}, "debye_temperature_of_the_mean_frequency_K": 402, "widest_gap_cm-1": 92, "branch_groups": [{"branches": 9, "range_cm-1": [0, 133], "kinetic_energy_percent": {"Cu": 51, "Cd": 27, "S": 10}}, {"branches": 1, "range_cm-1": [145, 156], "kinetic_energy_percent": {"Se": 48, "Cu": 35}}, {"branches": 2, "range_cm-1": [167, 187], "kinetic_energy_percent": {"Se": 49, "Cu": 20, "Cd": 12, "S": 12}}, {"branches": 2, "range_cm-1": [194, 212], "kinetic_energy_percent": {"S": 42, "Se": 21, "Si": 19, "Cu": 13}}, {"branches": 6, "range_cm-1": [241, 306], "kinetic_energy_percent": {"S": 86}}, {"branches": 1, "range_cm-1": [334, 344], "kinetic_energy_percent": {"S": 73, "Si": 16}}, {"branches": 1, "range_cm-1": [436, 459], "kinetic_energy_percent": {"Si": 63, "S": 32}}, {"branches": 2, "range_cm-1": [469, 519], "kinetic_energy_percent": {"Si": 61, "S": 38}}], "zero_point_energy_meV_per_atom": 39.0, "vibrational_free_energy_meV_per_atom": {"50 K": 38, "100 K": 34, "200 K": 16, "298 K": -12, "600 K": -140, "1000 K": -368}, "vibrational_entropy_J_per_K_mol_atoms": {"50 K": 4.3, "100 K": 11.5, "200 K": 23.3, "298 K": 31.8, "600 K": 48.2, "1000 K": 60.7}, "isochoric_heat_capacity_J_per_K_mol_atoms": {"50 K": 7.2, "100 K": 13.7, "200 K": 20.1, "298 K": 22.4, "600 K": 24.2, "1000 K": 24.7}, "isochoric_specific_heat_at_298_K_J_per_g_K": 0.404, "mean_on_site_force_constant_N_per_m": {"Cu": 59, "Cd": 89, "Si": 263, "Se": 152, "S": 163}, "rms_displacement_along_one_axis_at_298_K_Å": {"Cu": 0.129, "Cd": 0.123, "Si": 0.085, "Se": 0.097, "S": 0.096}, "rms_displacement_along_one_axis_at_0_K_Å": {"Cu": 0.054, "Cd": 0.046, "Si": 0.048, "Se": 0.042, "S": 0.05}, "rms_displacement_by_axis_at_298_K_Å": {"Cu": {"a": 0.125, "b": 0.13, "c": 0.127}, "Cd": {"a": 0.115, "b": 0.117, "c": 0.129}, "Si": {"a": 0.085, "b": 0.086, "c": 0.085}, "Se": {"a": 0.093, "b": 0.101, "c": 0.105}, "S": {"a": 0.096, "b": 0.096, "c": 0.093}}}, "ground_state": {"method": "r²SCAN", "program": "dft", "energy_above_hull_meV_per_atom": 14, "magnetic_order": "none"}, "notes_on_the_results": {"notes": ["For the interpolation, each force constant, apart from the dipoles' part, which is summed by Ewald's method, is shared among its pair's periodic images, with weights that fall as the seventh power of their distance, and the shares are then adjusted to meet Born and Huang's conditions of rotational invariance and zero stress. That leaves the modes at the superlattice's own wavevectors as they were calculated.", "The zone's boundary is listed only where a wave doubles the cell. The softest mode there has 67% of its kinetic energy on Cd, 12% on Se, 11% on Cu and 10% on S. Cd moves furthest.", "The dispersion's lines are in the reciprocal axes of the conventional cell, and run from Γ up to the wave that doubles the primitive cell. A point with * is interpolated, which is least sure for the lowest branches, and can make a real mode imaginary, or an imaginary one real. At ζ = 0 the longitudinal modes have their shift for that direction."]}, "run_times": {"this_property": ["r²SCAN single point, 29 runs (8 atoms, 128 k-points): 21 to 28 s each on 4 vCPUs (AMD EPYC), summing to 13 min.", "r²SCAN single point, 92 runs (16 atoms, 64 k-points): 10 to 22 s each on 16 vCPUs (AMD EPYC), summing to 26 min.", "r²SCAN DFPT permittivity and Born charges with their ground state (8 atoms, 128 k-points, further k-points of its own for the field's response): 59 s on 16 vCPUs (AMD EPYC).", "phonopy, phonon spectrum and thermal properties from given force constants (8 atoms): 2 s on 4 vCPUs (AMD EPYC).", "phonopy, phonon spectrum and thermal properties from given force constants (8 atoms): 12 s on 1 vCPU (Intel Xeon).", "phonopy, phonon density of states from given force constants (8 atoms): 5 s on 1 vCPU (Intel Xeon).", "phonopy, phonon dispersion from given force constants (8 atoms): 1 s on 1 vCPU (Intel Xeon).", "Together these used 8.0 vCPU-hours."]}}